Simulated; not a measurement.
{"formula": "Ba3SrTi4O12", "space_group": "I4mm", "property": "vacancy", "of": {"defect": "O vacancy", "site": ["O", "8c", 0.2466, 0.2466, 0.4848], "charge": 0}, "method": {"name": "r²SCAN supercell, relaxed in a fixed cell", "program": "dft", "known_error": "In 25 pure metals the vacancy's energy was 0.3 eV from the measured one on average and up to 1.1 eV off, and O's in twelve oxides 0.8 eV and up to 1.9; no alloy or metallic compound was checked, and of magnetic compounds only two oxides, whose O vacancies were 0.3 and 0.9 eV too high."}, "notes": ["It is in a supercell of 80 atoms that repeats every 11.2 Å.", "In the compound the chemical potential of O is at most its element's, and wherever it is lower, the vacancy costs less by as much.", "This functional tends to spread electrons that may really be localised, with a distortion and a deep level, and no starting structure was made to localise one.", "Only the neutral defect was calculated, though in a crystal with a gap a charged one may cost less.", "An element's sites are numbered in the order in which the structure lists them.", "The remaining notes are on the crystal's structure and ground state.", "The gap in r²SCAN is typically 20 to 30% too narrow, by our tests."], "caution": "Some of these results are doubtful; see the notes after them.", "values": {"formation_energy_with_its_atom_put_in_its_element_eV": 5.17, "the_same_with_no_atom_moved_eV": 6.49, "element_as": "O₂ molecules", "change_of_net_moment_muB": 0.0}, "structure": {"cell": {"a": 7.912, "c": 8.123}, "sites": [["Ba", "2a", 0, 0, 0], ["Ba", "4b", 0, 0.5, 0.0006], ["Sr", "2a", 0, 0, 0.5089], ["Ti", "8c", 0.2492, 0.2492, 0.2591], ["O", "8c", 0.2466, 0.2466, 0.4848], ["O", "8d", 0.2476, 0, 0.7399], ["O", "8d", 0.2492, 0, 0.2408]], "relaxed_in": "r²SCAN", "starting_structure": "an ordered model of a disordered alloy, made by putting other elements into a structure from the Materials Project or the Crystallography Open Database and relaxing it with the learned potential PET-OMat"}, "ground_state": {"method": "r²SCAN", "program": "dft", "energy_above_hull_meV_per_atom": 6, "magnetic_order": "none"}, "notes_on_the_results": {"notes": ["Of the sites that DFT relaxed, the cheapest is O1.", "Relaxing moves the nearest atom, Ti, by 0.39 Å outwards. The only distance that shortens by 0.4 Å or more, to under 3.6 Å, is O–Ti, from 2.23 to 1.80 Å.", "The crystal's gap in r²SCAN is 2.24 eV, and the vacancy leaves 2.0 electrons in the conduction band or near it. Electrons or holes crowd the band of so small a cell, and an estimate of that, 0.36 eV, has been taken off the energy. Even so, the vacancy's energy can lie 0.5 eV from a lone one's.", "A learned potential (PET-OMat) gave DFT its first guesses, and found no other low minimum by pushing the atoms around this vacancy. From the undistorted crystal, DFT reached the same energy. Also relaxed: O2, 0.11 eV higher (its largest move is Ti's 0.23 Å and its highest filled level lies about 2.4 eV above the valence band); O3, 0.16 eV higher (its largest move is Ti's 0.25 Å and its highest filled level lies about 2.4 eV above the valence band)."]}, "run_times": {"this_property": ["The learned potential PET-OMat, relaxations of a supercell with a vacancy (79 atoms, 3 defect positions): 66 s on 16 vCPUs (AMD EPYC).", "r²SCAN relaxation in a fixed cell, 5 runs (2×2×2 k-mesh): from 31 s (79 atoms, 6 steps) to 63 s (79 atoms, 11 steps) on 16 vCPUs, summing to 3.8 min.", "r²SCAN single point, 13 runs (79 atoms): from 20 s (2×2×2 k-mesh) to 59 s (2×2×2 k-mesh, spin-polarised) on 16 vCPUs (AMD EPYC), summing to 8.0 min.", "r²SCAN single point, 2 runs (20 atoms): 7 s (32 k-points) and 15 s (4×4×4 k-mesh) on 4 vCPUs (AMD EPYC).", "Together these used 3.5 vCPU-hours.", "Its runs, timed or not, include those on the perfect crystal, but not any shared ones behind its element's energy."]}}